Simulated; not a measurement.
{"formula": "CoV2S4", "space_group": "C2/m", "property": "surface energy and work function", "of": {"face": "(1 0 0)", "termination": "half a plane of Co, with S at 1.30 Å beneath it as cut"}, "method": {"name": "r²SCAN on a slab", "program": "dft", "known_error": "In our r²SCAN tests on four faces of Fe and Ni, work functions were 0.25 to 1.0 eV too low, and Fe's mean surface energy matched measurement; other magnets' are untested."}, "notes": ["The slab was started in the crystal's magnetic order, and no other was tried at the face.", "The surface stress is rough: in our test on one face of a metal, it went from 0.8 to 1.9 N/m with the mesh and the thickness.", "The moments are sizes, for each element's outermost atoms, however deep those lie. Each is within a sphere whose radius is about 0.4 of its atom's shortest bond, so a change in that bond at the face changes the value by that alone.", "The cut leaves half of one plane on each side, and a face that ends in a whole plane can have very different values.", "The cut breaks 14.7 Co–S (2.38 to 2.47 Å) and 4.9 Co–V (2.89 Å) bonds per nm², for the two new faces together.", "The slab is bare and stoichiometric. A learned potential (PET-OMat) chose its cut and starting positions, from which r²SCAN relaxed it. A reconstruction may have been missed, and no other thickness was tried.", "The remaining notes are on the crystal's structure and ground state.", "r²SCAN can give a metal moments that are too large, or that the real one lacks, and can choose the wrong order."], "caution": "The crystal's structure or ground state is in some doubt; see the notes after the results.", "values": {"surface_energy_J_per_m2": 0.75, "work_function_eV": 4.6, "tensile_surface_stress_averaged_over_directions_N_per_m": -0.3, "outer_atoms_move_out_from_slab_middle_A": {"Co": -0.49}, "moment_within_spheres_of_topmost_atoms_μB": {"Co": 1.87, "V": 1.47}, "their_moment_within_spheres_in_the_crystal_μB": {"Co": 2.25, "V": 1.56}}, "structure": {"cell": {"a": 12.455, "b": 3.465, "c": 5.883, "beta": 116.81}, "sites": [["Co", "2a", 0, 0, 0], ["V", "4i", 0.2589, 0, 0.2915], ["S", "4i", 0.117, 0, 0.4502], ["S", "4i", 0.3641, 0, 0.0228]], "relaxed_in": "r²SCAN", "starting_structure": "a calculated one from the Materials Project", "slab": {"atoms": 28, "thickness_A": 11.1, "surface_cell": {"a": 3.47, "b": 11.77, "gamma": 90.0}}}, "ground_state": {"method": "r²SCAN", "program": "dft", "energy_above_hull_meV_per_atom": 30, "magnetic_order": "ferrimagnetic"}, "notes_on_the_results": {"notes": ["Another cut of this face gives 0.85 J/m², as the mean of its two sides.", "The remaining notes are on the crystal's structure and ground state.", "The ground state's bands, in r²SCAN, touch or overlap only slightly, and that functional can close a real gap."]}, "run_times": {"this_property": ["The learned potential PET-OMat, first guess at the structure, which DFT may not use (7 atoms): 9 s on 4 vCPUs (AMD EPYC).", "The learned potential PET-OMat, screening and relaxations of candidate slabs, 3 runs (at most 96 atoms): from 36 s (1 face) to 2.2 min (15 faces) on 16 vCPUs, summing to 3.6 min.", "r²SCAN relaxation in a fixed cell, 4 runs (spin-polarised, cell with vacuum): from 42 s (21 atoms, 66 k-points, 6 steps) to 73 s (28 atoms, 42 k-points, 7 steps) on 16 vCPUs, summing to 4.2 min.", "r²SCAN single point, 8 runs (spin-polarised): from 53 s (21 atoms, 144 k-points, cell with vacuum) to 2.5 min (28 atoms, 90 k-points, cell with vacuum) on 16 vCPUs, summing to 13 min.", "Together these used 5.6 vCPU-hours.", "These runs were for 4 cuts of its faces together."]}}